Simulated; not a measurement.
{"formula": "SrO", "space_group": "Fm-3m", "property": "the thermal expansion, the Grüneisen parameter, and the volume and bulk modulus when warm", "method": {"name": "quasi-harmonic phonons, starting from the crystal as relaxed in r²SCAN", "program": "The DFT code; the learned potential PET-OMAD; the learned potential PET-MAD; the learned potential PET-OMat", "settings": {"functional": "r2SCAN", "axes": false}, "run_in": "r²SCAN", "by_quantity": ["bulk modulus: r²SCAN, Reuss's bound at 300 K", "Grüneisen parameter, linear thermal expansion: r²SCAN, quasi-harmonic to first order, at 300 K", "heat capacity: r²SCAN, quasi-harmonic to first order, at constant pressure, with the electrons' part, if any, at 300 K", "mean linear thermal expansion: r²SCAN, quasi-harmonic to first order"], "in_general": "Phonons at a few wavevectors are calculated with the crystal pulled and pushed, after relaxing it in the chosen functional. Grüneisen's relation gives the expansion, at the volume of 0 K. Further anharmonicity and magnetic disorder are left out. For 50 simple crystals at 300 K, PBEsol and r²SCAN were typically 5–10% off measurement, and one time in ten a quarter off (Adachi, 2009; Corruccini and Gniewek, 1961; others). The DFT code gives the forces and stresses. Our own scripts take the compliance and the phonons by finite differences, and sum over the modes. Learned potentials, on structures that they relaxed, usually guide the choice of wavevectors and swelling.", "caveats": ["Learned potentials only chose its wavevectors and screened its stability.", "Here the full approximation takes each frequency as a straight line in the strain. In our test on seven cubic crystals, a fifth to a third of its rise over the first-order value came from that simplification.", "This first-order formula was chosen here over the full quasi-harmonic one because it matched measured expansions better, and this crystal may have been among those compared."]}, "caution": "Some of these results are doubtful; see the notes after them.", "values": {"mean_linear_thermal_expansion_at_300_K_by_r²SCAN_in_10⁻⁶/K": 12.4, "mean_linear_thermal_expansion_from_300_to_1000_K_by_r²SCAN_in_10⁻⁶/K": 13.3, "mean_Grüneisen_parameter_at_300_K_by_r²SCAN": 1.58, "thermal_pressure_coefficient_at_300_K_by_r²SCAN_in_MPa/K": 3.4, "Reuss_bulk_modulus_at_300_K_by_r²SCAN_in_GPa": "89.0 (and 93.7 at 0 K without vibrations)", "heat_capacity_at_constant_pressure_at_300_K_by_r²SCAN_in_J/(K·mol_of_atoms)": 22.8, "volume_at_300_K_with_vibrations_by_r²SCAN_in_Å³_per_atom": "17.41 (and 17.17 without them)", "mean_linear_thermal_expansion_at_300_K_in_the_full_quasi-harmonic_approximation_by_r²SCAN_in_10⁻⁶/K": 13.2, "share_of_the_positive_part_of_the_expansion_at_300_K_that_modes_with_a_negative_Grüneisen_parameter_cancel_by_r²SCAN_in_%": 0}, "structure": {"cell": {"a": 5.16}, "sites": [["Sr", "4a", 0, 0, 0], ["O", "4b", 0.5, 0.5, 0.5]], "relaxed_in": "r²SCAN", "starting_structure": "a measured one from the Crystallography Open Database"}, "notes_on_the_results": {"notes": ["Thermal expansion, quasi-harmonic to first order, in the DFT code with r²SCAN. The phonons are frozen waves at 5 special wavevectors, in supercells of up to 8 atoms, with the crystal pulled and pushed by up to 0.8%. The wavevectors were chosen by the learned potentials PET-OMAD and PET-MAD, which give 13.6 and 12.0 × 10⁻⁶/K for the mean coefficient, on structures that the potentials relaxed and DFT didn't. In our tests such a set typically missed a denser one's mean coefficient by 1%, and one time in ten by 4%.", "At 300 K the mean linear coefficient is 12.4 × 10⁻⁶/K. The mean coefficient is 6.8 at 100 K, 11.1 at 200 K, 12.9 at 400 K, 13.2 at 500 K, 13.5 at 700 K, 13.6 at 1000 K and 13.6 at 1300 K, and averages 13.3 from 300 to 1000 K. The modes and the stiffness are kept as at 0 K, so a real crystal's coefficient usually rises further when hot.", "At 300 K the coefficient is the mean Grüneisen parameter, 1.58, times the heat capacity, 2.15 J/(K cm³), over three times the bulk modulus, 91.5 GPa by Reuss's bound, all at the volume that zero-point motion gives at 0 K. The first two multiply to the thermal pressure coefficient, by which the pressure rises at fixed volume: 3.40 MPa/K. The full quasi-harmonic approximation, which lets the crystal soften as it swells, gives 13.2 × 10⁻⁶/K, and in insulators tends to overshoot. Here the full approximation takes each frequency as a straight line in the strain. In our test on seven cubic crystals, a fifth to a third of its rise over the first-order value came from that simplification.", "The lower half of the modes, at 139 cm⁻¹ on average and with 97% of their kinetic energy on Sr, have a Grüneisen parameter of 1.48, and add 6.2 × 10⁻⁶/K to the mean coefficient. For the upper half (304 cm⁻¹, 97% on O) those are 1.69 and 6.2. In our test, a finer set of wavevectors typically moved such a parameter by under 0.1, but by up to 0.4, and a frequency by up to 6%. No mode at these wavevectors has a negative Grüneisen parameter.", "Zero-point motion changes the static crystal's volume by +0.64%, and warming to 300 K by a further +0.72%, which makes 17.41 Å³ per atom. That takes the bulk modulus from the static crystal's 93.7 GPa to 89.0. The heat capacity at 300 K is 22.4 J/(K·mol of atoms) at constant volume, and 22.8 at constant pressure.", "The calculated modes' frequencies follow, in cm⁻¹ at the volume of 0 K, with each one's Grüneisen parameter under an even pressure in brackets. At q = (1/4, 1/4, 1/4), which stands for 12.5% of the zone: 2 × 80 (2.09), 152 (1.00), 2 × 244 (2.34), 453 (1.10). At q = (1/2, 0, 0), which stands for 12.5% of the zone: 2 × 91 (0.04), 153 (2.39), 2 × 231 (2.52), 413 (0.97). At q = (3/4, 1/4, 1/4), which stands for 37.5% of the zone: 117 (1.32), 139 (1.75), 194 (1.45), 256 (2.06), 280 (1.56), 372 (1.10). At q = (1/2, 1/2, 0), which stands for 25.0% of the zone: 105 (2.43), 138 (0.94), 187 (1.42), 262 (1.85), 269 (1.98), 408 (1.10). At W, which stands for 12.5% of the zone: 145 (1.50), 2 × 165 (1.59), 2 × 284 (1.26), 318 (1.55). Here q is in the reciprocal axes of the conventional cell.", "In DFT the crystal is stable at the wavevectors that were calculated, near the volume that zero-point motion gives it, and hasn't been tested elsewhere. It is stable throughout the zone in the learned potentials PET-OMAD, PET-MAD and PET-OMat, on structures that the potentials relaxed and DFT didn't. Left out are defects, melting and other changes of phase, and any anharmonicity beyond the modes' shift with strain."], "on_the_method": {"caveats": ["The wavevectors were chosen by the learned potentials PET-OMAD and PET-MAD, which give 13.6 and 12.0 × 10⁻⁶/K for the mean coefficient, on structures that the potentials relaxed and DFT didn't. In our tests such a set typically missed a denser one's mean coefficient by 1%, and one time in ten by 4%.", "For the upper half (304 cm⁻¹, 97% on O) those are 1.69 and 6.2. In our test, a finer set of wavevectors typically moved such a parameter by under 0.1, but by up to 0.4, and a frequency by up to 6%."]}}, "run_times": {"this_calculation": ["The learned potential PET-OMAD, relaxation, and quasi-harmonic phonons in supercells (2-atom unit cell): 21 s on 4 vCPUs (AMD EPYC).", "The learned potential PET-MAD, relaxation, and quasi-harmonic phonons in supercells (2-atom unit cell): 29 s on 4 vCPUs (AMD EPYC).", "The learned potential PET-OMat, relaxation, and quasi-harmonic phonons in supercells (2-atom unit cell): 24 s on 4 vCPUs (AMD EPYC).", "r²SCAN single point, 18 runs: from 1 s (2 atoms, 9×9×9 k-mesh) to 16 s (8 atoms, 96 k-points) on 4 vCPUs (Intel Xeon), summing to 2.9 min.", "Together these used 16 vCPU-minutes."]}}